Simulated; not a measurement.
{"formula": "CePt5Sb", "space_group": "P-1", "property": "orbital make-up of the electronic states", "method": {"name": "r²SCAN, with Löwdin's projections of the states", "program": "our DFT code", "known_error": "In our tests on 61 crystals, our DFT code and VASP agreed within 0.05 eV on a centre and 1 point on a share nine times in ten, but another choice of orbitals often changes a share by 10 to 60% of itself, and typically moves a centre by 0.1 eV, or by 0.3 for an early metal's d and 0.7 for a metal's p."}, "notes": ["Our DFT code projects the states on free atoms' orbitals, made orthogonal by Löwdin's method, and our own script averages over energy, so counts and shares are approximate.", "A shell's centre is the mean energy of the middle 80% of its filled states, over all its element's atoms, and its marks are the means around their 10% and 90% points. Its count includes its share of the bonds, so a formally empty shell has one too.", "Energies are from the Fermi level, and states are counted down to −12 eV, or −17 for Ce 5d, Sb 5s and Sb 5p. A shell may have gaps between its marks, so its centre is a mean and needn't be a level. Weight in a distant band can pull a mark far out, and the centre too.", "Densities of states are of both spins, and are converged to about 5%, except beside narrow peaks and in dips. Those at the Fermi level are averaged over about 0.1 eV, so beside a steep edge they take in its tail.", "The rest of the states lies in shells that aren't named, such as most elements' outer s, or in no orbital, as between the atoms. Most metals' empty p shells aren't projected on, so their neighbours' counts and shares take in part of that weight.", "The d shell of Ce is wide enough to take in part of the neighbours' states, so its weight in the filled states and at the Fermi level can be too high.", "These states are calculated without spin–orbit coupling, which would split Ce 4f, Pt 5d and Sb 5p.", "The remaining notes are on the crystal's structure and ground state.", "r²SCAN leaves the 4f electron of trivalent Ce at the Fermi level, which can make an insulator a metal. A partly filled 4f shell has several states in r²SCAN, and a calculation can end in one that is up to 0.1 eV per atom above the lowest.", "r²SCAN can give a metal moments that are too large, or that the real one lacks, and can choose the wrong order."], "caution": "The crystal's structure or ground state is in some doubt; see the notes after the results.", "structure": {"cell": {"a": 5.363, "b": 5.371, "c": 10.805, "alpha": 103.39, "beta": 90.86, "gamma": 119.68}, "sites": [["Ce", "1a", 0, 0, 0], ["Ce", "1f", 0.5, 0, 0.5], ["Pt", "2i", 0.0184, 0.1391, 0.721], ["Pt", "2i", 0.125, 0.6949, 0.7238], ["Pt", "2i", 0.1588, 0.3309, 0.498], ["Pt", "2i", 0.33, 0.6175, 0.9404], ["Pt", "2i", 0.4256, 0.4116, 0.2834], ["Sb", "2i", 0.3955, 0.7947, 0.1833]], "relaxed_in": "r²SCAN", "starting_structure": "a measured one from the Crystallography Open Database"}, "values": {"filled_shells": {"Ce 5d": {"electrons_per_atom": 2.1, "centre_eV": -3.45, "lower_mark_eV": -6.9, "upper_mark_eV": -0.9}, "Ce 4f": {"electrons_per_atom": 1.2, "centre_eV": -0.57, "lower_mark_eV": -2.8, "upper_mark_eV": 0.0}, "Pt 5d": {"electrons_per_atom": 9.0, "centre_eV": -3.39, "lower_mark_eV": -5.7, "upper_mark_eV": -1.2}, "Sb 5s": {"electrons_per_atom": 1.6, "centre_eV": -10.35, "lower_mark_eV": -11.5, "upper_mark_eV": -2.9}, "Sb 5p": {"electrons_per_atom": 3.1, "centre_eV": -4.75, "lower_mark_eV": -7.0, "upper_mark_eV": -1.1}}, "states_at_the_fermi_level_per_eV_per_atom": 0.57, "mean_states_per_eV_per_atom_in_ranges_from_the_fermi_level": {"−1.5 to 0 eV": 0.84, "−0.3 to 0 eV": 0.71, "0 to 0.3 eV": 0.46, "0 to 1.5 eV": 1.33}, "shares_at_the_fermi_level_percent": {"Ce 4f": 47, "Pt 5d": 35, "Sb 5p": 5, "Ce 5d": 4, "Sb 5s": 1, "the rest": 8}, "states_at_the_fermi_level_per_eV_per_atom_of_its_element": {"Ce 5d": 0.14, "Ce 4f": 1.87, "Pt 5d": 0.28, "Sb 5s": 0.02, "Sb 5p": 0.21}}, "ground_state": {"method": "r²SCAN", "program": "our DFT code", "energy_above_hull_meV_per_atom": 0, "magnetic_order": "antiferromagnetic", "kind_of_order_is_decided_in_this_method": false}, "notes_on_the_results": {"notes": ["Within 1.5 eV of the Fermi level the density of states, per eV and atom and averaged over about 0.1 eV, is highest (3.55) at +1.40 eV. Within 1.5 eV of the Fermi level it is lowest (0.41) at +0.30 eV.", "The remaining notes are on the crystal's structure and ground state.", "The crystal's relaxation began in space group R-3 with 14 atoms in the primitive cell, and didn't keep that symmetry.", "The magnetic order is undecided, since the lowest states are too close to rank with confidence."]}, "run_times": {"this_property": ["Our DFT code, r²SCAN single point with density of states, with its SCF unconverged (28 atoms, 112 k-points, 672-point k-mesh for the density of states, spin-polarised): 8.4 min on 16 vCPUs (AMD EPYC).", "Our DFT code, r²SCAN single point with density of states (28 atoms, 112 k-points, 672-point k-mesh for the density of states, spin-polarised): 40 min on 32 vCPUs (AMD EPYC).", "Together these used 24 vCPU-hours."]}}